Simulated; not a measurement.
{"material": "amorphous Si₅₀Al₁₈Sr₁₈Ti₁₄ oxide", "family": "silicate glasses and oxynitrides", "design": {"base": "Si", "second": "Al", "second_percent": 18, "third": "Ti", "third_percent": 14, "fourth": "Sr", "fourth_percent": 18, "nitrogen": 0}, "nominal_atomic_percent": {"Al": 6.59, "O": 63.37, "Si": 18.32, "Sr": 6.59, "Ti": 5.13}, "method": "One cell of this glass, which learned potentials quenched from the melt and DFT then relaxed. One cell's values scatter about the glass's. Springs kept the hot anions from pairing. So fast a quench leaves more disorder than a real glass has, and the composition may really crystallise or unmix. VASP then calculated the cells in r²SCAN+rVV10 at one k-point, without spin. A cell counts as relaxed if no force is over 0.15 eV/Å. A learned potential proposes how the ions follow a strain or a field, and directions in which it slides are pinned. That can leave one cell's modulus a fifth too high. The moduli are Voigt's averages, an upper bound. Neighbours are counted within 1.32 times the cation's usual distance to its three nearest anions, and their means are over the cations. The mean bond length averages each kind of bond's median. The formation energy is from the elements' crystals and molecules, whose runs had their own cutoff and k-meshes, with no correction. The electrons' responses are plain r²SCAN's. The spectrum is of independent electrons on a finer mesh, with the empty bands raised by HSE06's shift. Tauc's line is fitted where α is 30,000 to 200,000 per cm, and no gap is given where it ends well below the cells' lowest transitions. The index is at 633 nm, from ε∞ in a finite field, with that spectrum's dispersion.", "check_against_measurements": {"summary": "Against measurements on dense films and bulk glasses of oxides and oxynitrides, this method's mean error, and its root-mean-square error in a change, were: density 1% low and 5% (45 cases); Young's modulus 18% low and 21% (29 cases); index 1% high and 3% (34 cases); dielectric constant κ 3% low and 37% (76 cases); Tauc gap 13% low and 23% (31 cases, and 1 with no value). Over amorphous materials of all sorts, they were 1% high and 2% for 50 bond lengths, and 1% high and 13% for 53 coordination numbers. No formation energy or thermal conductivity was compared.", "properties": {"density": {"bar": "met", "least_change_taken_as_resolved": "12%"}, "Young's modulus": {"bar": "missed, with an error in a change of 21% (23% among films), against a bar of 11% and 64% for predicting no change", "least_change_taken_as_resolved": "26%"}, "refractive index": {"bar": "missed, with an error in a change of 4.1% among films, against a bar of 3.5% and 19% for predicting no change", "least_change_taken_as_resolved": "7%"}, "dielectric constant κ": {"bar": "missed, with an error in a change of 37% (45% among films), against a bar of 15% and 90% for predicting no change", "least_change_taken_as_resolved": "45%"}, "Tauc gap": {"bar": "missed, with an error in a change of 23%, against a bar of 9% and 39% for predicting no change", "least_change_taken_as_resolved": "26%"}, "mean bond length": {"bar": "missed, with an error in a change of 2.7% among films, against a bar of 2% and 22% for predicting no change", "least_change_taken_as_resolved": "4%"}, "mean coordination number": {"bar": "missed, with an error in a change of 13% (15% among films), against a bar of 10% and 69% for predicting no change", "least_change_taken_as_resolved": "17%"}}}, "atoms_in_the_cell": {"Al": 6, "O": 61, "Si": 18, "Sr": 6, "Ti": 5}, "density_g_per_cm3": 3.017, "youngs_modulus_gpa": 78.66, "mean_coordination": 4.743, "mean_bond_length_angstrom": 1.96, "formation_energy_ev_per_atom": -3.149, "bulk_modulus_gpa": 61.31, "shear_modulus_gpa": 30.579, "failures": [], "structure_from_the_learned_potential": {"cubic_cell_side_angstrom": 11.006, "positions_angstrom": {"Al": [[7.598, 5.672, 5.064], [6.253, 1.411, 7.366], [10.278, 2.075, 2.732], [3.481, 1.606, 5.746], [1.522, 0.541, 3.428], [8.994, 2.609, 9.501]], "O": [[5.682, 4.627, 7.985], [8.319, 5.045, 0.897], [3.961, 5.391, 3.799], [10.103, 3.62, 10.386], [3.43, 0.304, 10.389], [1.143, 4.442, 4.255], [2.14, 6.228, 5.876], [5.431, 1.843, 8.856], [8.552, 5.437, 3.608], [8.912, 9.383, 5.867], [3.833, 3.47, 9.881], [6.124, 9.441, 5.839], [8.152, 9.506, 10.52], [10.224, 3.596, 1.939], [10.857, 5.743, 0.751], [4.02, 8.165, 3.433], [10.782, 6.705, 4.973], [9.121, 0.777, 2.629], [4.531, 9.711, 1.294], [5.894, 3.053, 0.513], [6.272, 5.547, 2.22], [7.273, 0.221, 4.315], [3.038, 1.826, 7.487], [2.954, 10.919, 5.613], [1.588, 2.166, 9.502], [10.45, 2.406, 4.506], [10.008, 1.98, 8.196], [2.029, 1.941, 4.576], [1.002, 7.351, 8.109], [2.48, 10.296, 2.757], [2.314, 5.714, 10.0], [3.466, 7.286, 7.785], [7.663, 3.73, 9.055], [4.039, 3.319, 5.483], [6.582, 7.684, 0.696], [1.867, 6.695, 3.212], [0.821, 1.51, 2.199], [7.692, 9.613, 2.187], [0.728, 0.185, 7.093], [6.192, 4.679, 4.876], [6.48, 0.968, 1.929], [7.387, 0.152, 7.847], [0.49, 10.59, 4.581], [7.574, 7.4, 5.047], [8.101, 5.165, 6.709], [7.448, 8.03, 7.622], [0.704, 7.978, 10.831], [3.512, 8.579, 10.17], [7.499, 3.237, 2.606], [5.626, 10.06, 9.93], [4.074, 6.565, 1.446], [9.329, 7.892, 1.212], [8.11, 1.312, 10.291], [0.939, 3.241, 6.611], [4.961, 2.999, 3.048], [1.677, 8.787, 6.109], [9.45, 6.844, 9.79], [5.607, 5.591, 10.556], [4.886, 10.586, 3.707], [5.276, 0.927, 5.947], [7.234, 2.684, 6.732]], "Si": [[7.516, 8.608, 6.142], [1.481, 10.367, 5.874], [5.636, 6.359, 0.985], [5.838, 10.736, 4.961], [6.153, 2.55, 2.026], [3.924, 9.667, 2.791], [1.14, 6.039, 4.553], [4.209, 9.925, 10.732], [4.826, 4.1, 4.299], [10.327, 7.158, 0.041], [7.913, 8.654, 0.852], [7.732, 4.832, 2.4], [0.853, 3.04, 4.984], [7.661, 0.171, 2.702], [9.815, 4.493, 0.693], [7.174, 4.108, 7.502], [2.12, 7.49, 6.935], [3.49, 6.701, 2.984]], "Sr": [[1.651, 3.72, 0.427], [3.224, 4.634, 7.53], [5.602, 7.57, 8.905], [9.677, 6.973, 7.498], [9.257, 0.737, 6.04], [9.774, 8.431, 3.776]], "Ti": [[5.669, 3.808, 9.887], [2.072, 7.382, 9.724], [0.79, 1.864, 7.914], [3.527, 1.732, 9.254], [7.289, 10.88, 9.646]]}}, "structure_relaxed_by_dft": {"cubic_cell_side_angstrom": 10.985, "positions_angstrom": {"Al": [[7.586, 5.67, 5.058], [6.237, 1.419, 7.357], [10.259, 2.061, 2.712], [3.473, 1.605, 5.744], [1.528, 0.537, 3.39], [8.976, 2.602, 9.484]], "O": [[5.664, 4.637, 7.981], [8.297, 5.027, 0.889], [3.941, 5.369, 3.777], [10.091, 3.606, 10.365], [3.435, 0.3, 10.385], [1.133, 4.433, 4.222], [2.146, 6.208, 5.85], [5.404, 1.861, 8.834], [8.539, 5.439, 3.604], [8.887, 9.391, 5.836], [3.811, 3.462, 9.872], [6.094, 9.43, 5.83], [8.164, 9.478, 10.506], [10.196, 3.588, 1.941], [10.845, 5.733, 0.758], [4.018, 8.152, 3.453], [10.749, 6.691, 4.98], [9.111, 0.757, 2.613], [4.56, 9.674, 1.292], [5.873, 3.045, 0.523], [6.254, 5.529, 2.222], [7.254, 0.233, 4.311], [3.012, 1.817, 7.477], [2.95, 10.892, 5.609], [1.574, 2.163, 9.493], [10.442, 2.383, 4.483], [9.98, 1.992, 8.166], [2.044, 1.933, 4.543], [1.005, 7.281, 8.095], [2.482, 10.272, 2.716], [2.321, 5.692, 9.988], [3.465, 7.274, 7.764], [7.642, 3.719, 9.046], [4.016, 3.322, 5.498], [6.578, 7.662, 0.694], [1.854, 6.7, 3.206], [0.83, 1.52, 2.17], [7.673, 9.578, 2.197], [0.705, 0.192, 7.06], [6.176, 4.682, 4.877], [6.467, 0.956, 1.92], [7.38, 0.162, 7.812], [0.5, 10.564, 4.542], [7.545, 7.397, 5.04], [8.088, 5.176, 6.707], [7.443, 8.052, 7.62], [0.709, 7.968, 10.791], [3.526, 8.56, 10.143], [7.487, 3.226, 2.621], [5.641, 10.048, 9.902], [4.063, 6.578, 1.446], [9.325, 7.868, 1.222], [8.095, 1.303, 10.274], [0.948, 3.228, 6.584], [4.951, 2.976, 3.067], [1.641, 8.768, 6.118], [9.426, 6.817, 9.774], [5.583, 5.571, 10.541], [4.868, 10.584, 3.698], [5.257, 0.941, 5.941], [7.213, 2.693, 6.717]], "Si": [[7.495, 8.611, 6.129], [1.47, 10.346, 5.854], [5.622, 6.345, 0.987], [5.815, 10.73, 4.955], [6.141, 2.54, 2.034], [3.928, 9.644, 2.781], [1.128, 6.026, 4.54], [4.227, 9.9, 10.713], [4.81, 4.092, 4.308], [10.315, 7.141, 0.04], [7.907, 8.626, 0.858], [7.72, 4.822, 2.399], [0.864, 3.028, 4.957], [7.646, 0.159, 2.699], [9.8, 4.485, 0.69], [7.157, 4.115, 7.494], [2.115, 7.465, 6.915], [3.48, 6.695, 2.984]], "Sr": [[1.659, 3.696, 0.458], [3.196, 4.621, 7.551], [5.607, 7.519, 8.882], [9.656, 7.002, 7.483], [9.226, 0.766, 6.018], [9.77, 8.43, 3.768]], "Ti": [[5.652, 3.793, 9.871], [2.083, 7.362, 9.703], [0.785, 1.862, 7.9], [3.503, 1.729, 9.244], [7.31, 10.839, 9.61]]}}, "run_times": ["melt and quench on the learned potential PET-MAD-S 1.6 (with VASP's single points, to correct its pressure), 6 runs (96 to 101 atoms): 6,703 to 8,510 s each on 4 vCPUs (AMD EPYC).", "r²SCAN+rVV10 relaxation in VASP, 6 runs (96 to 101 atoms): 393 to 2,791 s each on 16 vCPUs (AMD EPYC, Intel Xeon).", "r²SCAN response to a field in VASP, 3 runs (96 to 101 atoms): 791 to 2,065 s each on 16 vCPUs (AMD EPYC, Intel Xeon).", "r²SCAN+rVV10 force constants in VASP, 3 runs (96 to 101 atoms): 627 to 715 s each on 16 vCPUs (AMD EPYC, Intel Xeon).", "r²SCAN+rVV10 elastic constants in VASP, 5 runs (96 to 101 atoms): 787 to 1,897 s each on 16 vCPUs (AMD EPYC, Intel Xeon).", "HSE06 levels in VASP, 3 runs (96 to 101 atoms): 140 to 168 s each on 16 vCPUs (AMD EPYC).", "r²SCAN optical spectrum in VASP, 3 runs (96 to 101 atoms): 489 to 800 s each on 16 vCPUs (AMD EPYC)."]}